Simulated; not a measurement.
{"material": "amorphous SiO₂/largely crystalline HfO₂ with an oxide layer of 50% Li and 50% Sr", "family": "dipole layers between amorphous silica and largely crystalline hafnia", "design": {"dopant": "Sr", "codopant": "Li", "share": 50}, "added_cations_1e14_per_cm2": {"Li": 3.63, "Sr": 3.63}, "method": "Learned potentials made this structure. NEP89 quenched the two films, and PET-MAD relaxed them, and then, with every mass set to 25 u, melted the middle of the stack at 5000 K, held it at 3200 K for 4.5 ps, cooled it to 1400 K in 9 ps and then to 100 K, and relaxed it. r²SCAN at 500 eV (PAW, Γ point, dipole correction) then relaxed it for up to 12 steps, towards 0.12 eV/Å. Atoms tagged 0 stayed where the potentials put them, and those tagged 2 moved as one body. The undoped stacks' and crystalline oxides' values were calculated beforehand in the DFT code, with the same PAW files. A threshold shift is the vacuum step of a blank, which is the same stack with a layer of HfO₂, less this stack's.", "check_against_measurements": "This method missed its check: for six elements, differences between mean shifts were 0.32 V off, where 0.25 was allowed and predicting no change gives 0.44. That supports a large change's direction, and not its size. The other quantities are unchecked. No measured shift was compared for Li. Measured with Sr alone, in other stacks: the most negative of five caps of unknown dose (Kirsch et al., Applied Physics Letters, 2008), whose shifts were 0.25 to 0.6 V in size (Sivasubramani et al., VLSI Symposium 2007).", "limits": "There is no silicon channel, gate metal or fixed charge, and the layer was put at the interface by hand. The potentials have no explicit long-range electrostatics. PET-MAD's energies favour large dipoles more than r²SCAN's do, so it probably exaggerates differences between layers. The slab's free faces can set its gap. The melt's height is fixed by an assumed volume for each oxide, which the added thickness mostly repeats.", "note": "This is one small glass. Its step scatters from glass to glass by 0.6 to 1.2 V, depending on the layer, so only the mean of many is a prediction. A state's shares are as the DFT code divides it among the atoms, and another division would give other shares.", "zero_of_the_shifts": "The blank only adds HfO₂ to HfO₂, which should shift nothing, yet its vacuum step lies 0.26 ± 0.05 V from that of the stack with no layer, for an unknown cause. So the zero of these shifts is unsure by about that much, and those from the blank were mostly more negative than the measured ones.", "threshold_shift_of_all_cells_V": {"mean": -0.884, "standard_error": 0.082, "cells": 128, "mean_from_the_stack_with_no_layer": -0.619}, "r2SCAN": {"vacuum_step_hafnia_less_silica_eV": -0.701, "slab_gap_eV": 4.209, "highest_filled_state_shares": {"O": 0.94, "Si": 0.0, "Hf": 0.04, "Sr": 0.01, "Li": 0.0}, "lowest_empty_state_shares": {"O": 0.4, "Si": 0.0, "Hf": 0.59, "Sr": 0.01, "Li": 0.0}, "threshold_shift_V": -0.589, "largest_force_left_eV_per_angstrom": 0.086, "dopants": {"Li": {"effective_coordination_number": 2.91, "oxygen_bond_angstrom": 1.952, "share_of_its_oxygens_on_Si": 0.7, "share_of_its_oxygens_on_Hf": 0.3}, "Sr": {"effective_coordination_number": 4.87, "oxygen_bond_angstrom": 2.532, "share_of_its_oxygens_on_Si": 0.32, "share_of_its_oxygens_on_Hf": 0.68}}, "Si_O_Si_bridges": 46, "oxygens_on_one_Si": 5, "O_O_bonds": 0}, "structure_from_the_learned_potentials": {"cell_angstrom": [10.5, 10.5, 28.0], "elements": "O O O Si O Si Si Si Si O O O Si O O Si O O Si O Si O O Si O Si O Si O Si O O O O O Si O O Si O Si O O O O O O Si O O O O O O O Si O Si Si Si Si O Si O O O O O Si O O O O Hf O Hf Hf O O O O O O O O O Hf Hf O O O Hf O Hf O O O O Hf O Hf O O O Hf O Hf Hf O O O O Hf Hf Hf O Hf Hf O Hf O O O Hf Hf Hf O O O Hf O Hf O O O O O O O O Hf O O O O O Sr O Sr Sr O Li Li Sr O Li O Li", "tags": "10100111100101111100001100001000111111010101001000010001111010110101010022122122122221112121112222212211211121221221111211112212122111212111122211111111111111", "positions_angstrom": [[2.572, 5.166, 10.384], [8.64, 5.703, 7.433], [2.023, 9.726, 8.977], [5.654, 4.928, 6.624], [6.681, 10.021, 8.733], [6.178, 1.041, 8.974], [10.396, 3.113, 11.276], [2.539, 6.508, 11.435], [1.484, 4.737, 9.158], [6.353, 4.644, 8.07], [8.553, 8.902, 7.315], [4.353, 4.064, 12.961], [1.719, 0.686, 8.414], [5.62, 1.779, 13.065], [7.998, 6.218, 11.819], [8.223, 0.938, 10.609], [5.034, 1.129, 10.114], [9.457, 1.799, 11.177], [2.967, 1.622, 5.845], [2.766, 3.223, 5.534], [8.082, 9.222, 8.812], [2.188, 3.916, 7.903], [8.058, 7.83, 9.636], [1.938, 1.173, 11.428], [8.873, 7.211, 5.286], [7.969, 4.474, 8.28], [9.904, 9.843, 5.274], [2.728, 4.519, 6.488], [9.505, 4.168, 12.112], [0.227, 0.651, 5.815], [0.451, 7.987, 6.656], [4.494, 1.259, 5.352], [6.841, 3.82, 11.913], [9.005, 10.235, 9.746], [8.278, 4.544, 9.834], [2.796, 8.373, 9.244], [1.679, 1.512, 9.809], [6.381, 8.093, 11.537], [8.563, 2.838, 5.892], [3.467, 1.522, 11.885], [8.208, 5.837, 5.863], [7.462, 1.865, 9.51], [2.876, 1.287, 7.439], [6.395, 3.865, 14.582], [8.455, 3.114, 7.506], [5.592, 3.574, 5.758], [1.716, 6.212, 12.758], [9.53, 8.482, 6.102], [0.432, 0.506, 7.431], [6.58, 5.996, 5.815], [1.726, 0.815, 5.153], [1.926, 7.65, 10.432], [4.114, 5.325, 6.749], [0.811, 6.047, 8.442], [7.326, 1.817, 5.477], [7.937, 7.739, 11.28], [4.698, 9.803, 12.223], [5.222, 0.834, 11.747], [4.847, 8.406, 11.351], [1.43, 6.865, 7.19], [5.829, 3.441, 13.148], [1.761, 5.754, 6.039], [8.106, 4.69, 11.436], [0.371, 3.832, 9.888], [8.563, 4.352, 5.207], [3.987, 7.13, 11.909], [5.712, 1.647, 7.591], [4.3, 8.59, 9.815], [5.797, 2.002, 6.02], [9.052, 8.6, 11.997], [2.737, 7.598, 7.82], [9.898, 2.016, 5.511], [8.231, 3.053, 21.034], [9.705, 10.052, 22.418], [7.51, 8.662, 15.273], [9.707, 3.052, 22.418], [1.868, 8.302, 21.315], [1.511, 6.498, 17.152], [0.501, 4.8, 22.786], [2.981, 6.552, 21.03], [4.597, 3.787, 16.875], [5.702, 6.554, 20.837], [8.56, 1.303, 22.847], [3.308, 4.802, 22.845], [8.229, 6.555, 21.034], [3.812, 1.232, 15.631], [5.633, 3.218, 18.638], [1.66, 6.543, 14.77], [0.5, 8.302, 22.789], [4.103, 6.83, 17.582], [5.701, 10.052, 20.837], [5.564, 10.294, 18.789], [6.918, 4.766, 19.2], [0.228, 6.453, 18.744], [0.454, 3.051, 20.83], [5.749, 1.302, 22.793], [2.983, 3.052, 21.03], [8.56, 8.304, 22.847], [4.455, 3.051, 22.42], [1.601, 1.199, 19.143], [7.118, 1.303, 21.322], [3.307, 1.303, 22.844], [10.298, 6.872, 15.017], [1.615, 8.332, 19.14], [7.12, 4.803, 21.32], [6.903, 1.335, 19.243], [3.009, 4.862, 17.536], [0.197, 10.027, 18.656], [0.452, 10.051, 20.831], [6.935, 2.77, 17.117], [0.452, 6.552, 20.832], [8.561, 4.805, 22.846], [5.763, 6.395, 18.708], [7.116, 8.303, 21.324], [1.87, 4.8, 21.315], [9.611, 1.288, 19.087], [2.893, 1.139, 17.385], [2.668, 8.268, 17.295], [9.725, 4.833, 18.35], [4.452, 10.052, 22.421], [7.06, 6.618, 17.192], [4.393, 1.509, 18.679], [1.227, 10.392, 11.983], [8.277, 1.34, 17.592], [1.869, 1.302, 21.314], [9.705, 6.552, 22.418], [1.533, 10.074, 17.106], [5.749, 4.801, 22.791], [4.088, 9.672, 17.578], [4.452, 6.551, 22.421], [5.704, 3.051, 20.836], [7.844, 8.517, 17.17], [2.753, 4.989, 15.394], [6.718, 10.309, 17.163], [3.307, 8.302, 22.843], [9.294, 10.128, 17.062], [0.5, 1.303, 22.786], [9.663, 2.629, 16.91], [2.744, 8.146, 15.276], [4.378, 4.817, 19.086], [0.302, 3.03, 18.569], [2.98, 10.052, 21.031], [8.229, 10.053, 21.034], [5.748, 8.302, 22.796], [1.942, 2.991, 17.258], [1.647, 4.784, 19.179], [2.676, 2.807, 14.222], [9.55, 8.068, 18.438], [5.161, 9.733, 15.006], [9.602, 9.01, 14.226], [7.018, 0.426, 11.562], [4.748, 4.841, 15.103], [3.581, 3.569, 11.33], [8.275, 4.664, 16.252], [6.548, 8.393, 19.067], [0.019, 9.351, 11.038], [1.233, 2.616, 12.074], [5.585, 2.613, 15.824]]}, "structure_after_r2SCAN": {"cell_angstrom": [10.5, 10.5, 28.0], "elements": "O O O Si O Si Si Si Si O O O Si O O Si O O Si O Si O O Si O Si O Si O Si O O O O O Si O O Si O Si O O O O O O Si O O O O O O O Si O Si Si Si Si O Si O O O O O Si O O O O Hf O Hf Hf O O O O O O O O O Hf Hf O O O Hf O Hf O O O O Hf O Hf O O O Hf O Hf Hf O O O O Hf Hf Hf O Hf Hf O Hf O O O Hf Hf Hf O O O Hf O Hf O O O O O O O O Hf O O O O O Sr O Sr Sr O Li Li Sr O Li O Li", "tags": "10100111100101111100001100001000111111010101001000010001111010110101010022122122122221112121112222212211211121221221111211112212122111212111122211111111111111", "positions_angstrom": [[2.601, 5.166, 10.324], [8.64, 5.703, 7.433], [2.06, 9.734, 8.968], [5.654, 4.928, 6.624], [6.681, 10.021, 8.733], [6.192, 1.044, 8.966], [10.399, 3.088, 11.272], [2.535, 6.485, 11.388], [1.482, 4.736, 9.149], [6.353, 4.644, 8.07], [8.553, 8.902, 7.315], [4.331, 4.071, 12.753], [1.719, 0.686, 8.414], [5.63, 1.813, 12.975], [8.063, 6.219, 11.819], [8.228, 0.922, 10.594], [5.032, 1.15, 10.082], [9.461, 1.775, 11.172], [2.967, 1.622, 5.845], [2.766, 3.223, 5.534], [8.082, 9.222, 8.812], [2.188, 3.916, 7.903], [8.042, 7.832, 9.636], [1.924, 1.137, 11.418], [8.873, 7.211, 5.286], [7.969, 4.474, 8.28], [9.904, 9.843, 5.274], [2.728, 4.519, 6.488], [9.497, 4.127, 12.119], [0.227, 0.651, 5.815], [0.451, 7.987, 6.656], [4.494, 1.259, 5.352], [6.836, 3.833, 11.763], [9.019, 10.236, 9.715], [8.347, 4.567, 9.808], [2.814, 8.372, 9.236], [1.657, 1.508, 9.805], [6.374, 8.026, 11.547], [8.563, 2.838, 5.892], [3.459, 1.468, 11.848], [8.208, 5.837, 5.863], [7.479, 1.863, 9.496], [2.876, 1.287, 7.439], [6.378, 3.957, 14.392], [8.455, 3.114, 7.506], [5.592, 3.574, 5.758], [1.631, 6.151, 12.639], [9.53, 8.482, 6.102], [0.432, 0.506, 7.431], [6.58, 5.996, 5.815], [1.726, 0.815, 5.153], [1.932, 7.654, 10.409], [4.114, 5.325, 6.749], [0.811, 6.047, 8.442], [7.326, 1.817, 5.477], [7.944, 7.737, 11.284], [4.71, 9.787, 12.178], [5.204, 0.828, 11.704], [4.851, 8.372, 11.335], [1.43, 6.865, 7.19], [5.806, 3.481, 12.983], [1.761, 5.754, 6.039], [8.137, 4.697, 11.402], [0.388, 3.83, 9.901], [8.563, 4.352, 5.207], [3.966, 7.115, 11.895], [5.712, 1.647, 7.591], [4.324, 8.565, 9.795], [5.797, 2.002, 6.02], [9.052, 8.633, 11.964], [2.737, 7.598, 7.82], [9.898, 2.016, 5.511], [8.211, 3.022, 20.768], [9.685, 10.021, 22.152], [7.515, 8.634, 15.042], [9.686, 3.021, 22.153], [1.847, 8.271, 21.049], [1.497, 6.457, 16.925], [0.48, 4.769, 22.52], [2.96, 6.521, 20.765], [4.584, 3.743, 16.62], [5.681, 6.523, 20.571], [8.539, 1.272, 22.581], [3.288, 4.771, 22.579], [8.209, 6.524, 20.769], [3.832, 1.172, 15.432], [5.644, 3.187, 18.366], [1.548, 6.488, 14.648], [0.48, 8.272, 22.523], [4.091, 6.802, 17.318], [5.68, 10.022, 20.572], [5.566, 10.276, 18.533], [6.906, 4.74, 18.938], [0.194, 6.408, 18.496], [0.434, 3.02, 20.565], [5.728, 1.271, 22.528], [2.962, 3.022, 20.764], [8.54, 8.274, 22.581], [4.434, 3.02, 22.155], [1.589, 1.167, 18.888], [7.098, 1.273, 21.056], [3.287, 1.272, 22.578], [10.164, 6.751, 14.927], [1.594, 8.302, 18.885], [7.099, 4.772, 21.055], [6.91, 1.31, 18.97], [3.009, 4.832, 17.309], [0.182, 9.996, 18.4], [0.431, 10.02, 20.566], [6.952, 2.752, 16.842], [0.432, 6.522, 20.566], [8.541, 4.774, 22.58], [5.754, 6.36, 18.447], [7.096, 8.273, 21.058], [1.85, 4.77, 21.049], [9.601, 1.263, 18.811], [2.894, 1.092, 17.166], [2.644, 8.235, 17.066], [9.706, 4.792, 18.093], [4.431, 10.021, 22.156], [7.046, 6.583, 16.929], [4.398, 1.481, 18.437], [1.214, 10.355, 11.968], [8.28, 1.314, 17.313], [1.848, 1.272, 21.049], [9.685, 6.522, 22.152], [1.514, 10.043, 16.86], [5.729, 4.771, 22.525], [4.066, 9.628, 17.366], [4.432, 6.52, 22.155], [5.684, 3.021, 20.571], [7.828, 8.472, 16.934], [2.76, 4.997, 15.192], [6.706, 10.283, 16.899], [3.287, 8.271, 22.577], [9.294, 10.088, 16.782], [0.48, 1.272, 22.52], [9.681, 2.59, 16.625], [2.589, 8.129, 15.052], [4.372, 4.781, 18.834], [0.298, 2.995, 18.296], [2.959, 10.022, 20.765], [8.208, 10.022, 20.768], [5.728, 8.271, 22.53], [1.942, 2.946, 16.988], [1.623, 4.745, 18.918], [2.694, 2.822, 14.141], [9.537, 8.041, 18.189], [5.181, 9.698, 14.822], [9.689, 9.038, 14.179], [7.008, 0.401, 11.52], [4.758, 4.918, 14.924], [3.569, 3.505, 11.172], [8.324, 4.694, 15.929], [6.539, 8.36, 18.799], [0.034, 9.312, 10.996], [1.227, 2.575, 12.068], [5.613, 2.61, 15.569]]}, "run_times": ["melt and quench of 2 cells with the learned potential PET-MAD, 64 runs (158 atoms): 2,682 to 5,552 s each on 4 vCPUs (AMD EPYC, Intel Xeon).", "r²SCAN relaxation, 128 runs (158 atoms): 75 to 1,528 s each on 16 vCPUs (AMD EPYC, Intel Xeon).", "HSE06 single point, 4 runs (158 atoms): 374 to 922 s each on 16 vCPUs (AMD EPYC, Intel Xeon)."]}